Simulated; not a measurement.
{"formula": "Sc2Ge", "space_group": "P4/nmm", "property": "Bader charges", "method": {"name": "r²SCAN, with Bader's analysis of the density", "program": "our DFT code", "known_error": "In our tests on over 100 crystals, our DFT code's and VASP's mean charges of an element differed by 0.01 e in the median, and by about 0.3 e at most, in perchlorates, where our DFT code's match a calculation with all the electrons."}, "notes": ["A Bader charge is not an oxidation state: in a salt it's usually smaller, and in an alloy it also counts how the atoms share the space.", "Our own script averages the atoms' charges, and gives any maximum of the density on a bond between two like atoms of a non-metal or metalloid to those atoms.", "Electrons between the atoms, as in an electride, count as an atom's unless the density has a maximum there."], "caution": "The crystal's structure or ground state is in some doubt; see the notes after the results.", "structure": {"origin_choice": 2, "cell": {"a": 4.074, "c": 7.458}, "sites": [["Sc", "2a", 0.75, 0.25, 0], ["Sc", "2c", 0.25, 0.25, 0.352], ["Ge", "2c", 0.25, 0.25, 0.7267]], "relaxed_in": "r²SCAN", "starting_structure": "a calculated one from the Alexandria database"}, "values": {"mean_charges_e": {"Sc": 1.15, "Ge": -2.29}, "mean_basin_volumes_Å3": {"Sc": 14.3, "Ge": 33.3}}, "ground_state": {"method": "r²SCAN", "program": "our DFT code", "energy_above_hull_meV_per_atom": 57, "magnetic_order": "ferromagnetic", "kind_of_order_is_decided_in_this_method": false}, "notes_on_the_results": {"notes": ["The remaining notes are on the crystal's structure and ground state.", "The magnetic order is undecided, since the lowest states are too close to rank with confidence. DFT often gives a metal weak moments that the real one lacks, so this one's may not be real."]}, "run_times": {"this_property": ["Our DFT code, r²SCAN single point with Bader charges (6 atoms, 720 k-points, spin-polarised): 51 s on 4 vCPUs (AMD EPYC)."]}}